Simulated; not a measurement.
{"formula": "ScAlSe3", "space_group": "Ama2", "property": "band gap under pressure", "method": {"name": "r²SCAN+rVV10, from cells of slightly less and more volume with the shape and atoms relaxed, at 0 K", "program": "dft", "known_error": "In our tests of r²SCAN on nine mostly stiff crystals without moments, the gap's dE/d ln V was on average 1.0 eV from the measured one and its dE/dP 7 meV per GPa, though a soft crystal's error per GPa can be many times that."}, "notes": ["Its molecules, chains or layers are only weakly bound to one another, so the modulus, and any slope per GPa, is rough.", "The remaining notes are on the crystal's structure and ground state.", "The gap in r²SCAN+rVV10 is typically 20 to 30% too narrow, by our tests."], "caution": "Some of these results are doubtful; see the notes after them.", "structure": {"cell": {"a": 3.863, "b": 21.444, "c": 6.375}, "sites": [["Sc", "4b", 0.25, 0.1714, 0], ["Al", "4b", 0.25, 0.3751, 0.0724], ["Se", "4b", 0.25, 0.0747, 0.7225], ["Se", "4b", 0.25, 0.2754, 0.2504], ["Se", "4b", 0.25, 0.3865, 0.7064]], "relaxed_in": "r²SCAN+rVV10", "starting_structure": "a calculated one from the Alexandria database"}, "values": {"gap_slope_with_pressure_meV_per_GPa": -38.2, "gap_slope_with_log_volume_eV": 0.76, "least_direct_gap_slope_with_log_volume_eV": 0.76, "hydrostatic_bulk_modulus_GPa": 20.0}, "ground_state": {"method": "r²SCAN+rVV10", "program": "dft", "energy_above_hull_meV_per_atom": 25, "band_gap_eV": 1.82, "magnetic_order": "none"}, "notes_on_the_results": {"notes": ["With 2% less and more volume (steps of 0.02 in ln V), and the shape and atoms relaxed, the pressure changes by +0.46 and −0.34 GPa, which is a bulk modulus of 20.0 GPa. Each 1% of volume changes a by 0.08%, b by 0.77% and c by 0.15%.", "The r²SCAN+rVV10 gap changes by −17 meV when squeezed and by +14 meV when stretched, so dE/d ln V is 0.76 eV and dE/dP is −38.2 meV per GPa.", "The gap stays direct, so the least direct gap has nearly the same slope.", "In this method a strain lowers the structure's energy, so it is mechanically unstable, and these results are for it with its symmetry kept.", "A slope of under 1 eV in the volume is within the method's error, so even its sign is unsure.", "The remaining notes are on the crystal's structure and ground state.", "The crystal lies 25 meV per atom above another structure of this formula, one built by analogy with a form of ScGaSe₃, in space group Pnma."]}, "run_times": {"this_property": ["r²SCAN+rVV10 relaxation in a fixed cell, 8 runs (10 atoms, 144 k-points): from 15 s (4 steps) to 28 s (5 steps) on 16 vCPUs (AMD EPYC), summing to 3.0 min.", "r²SCAN+rVV10 single point with band energies, 3 runs (10 atoms, 36 k-points, bands at 38 k-points): 17 to 18 s each on 4 vCPUs (AMD EPYC), summing to 52 s.", "Together these used 51 vCPU-minutes."]}}